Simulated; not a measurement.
{"formula": "Sc2W3O12", "space_group": "P2/c", "property": "electric field gradients and quadrupole couplings", "method": {"name": "r²SCAN", "program": "dft", "known_error": "In our tests on 74 crystals, 83 quadrupole couplings of various elements lay typically 10% from the measured ones, and within 25% four times in five, though small ones can be far off."}, "notes": ["The gradients are for atoms at rest. Vzz is the tensor's principal value of largest size. A coupling is the size of eQVzz/h, for the isotope's tabulated quadrupole moment Q (Stone, IAEA, INDC(NDS)-0833, 2021). A site's number counts its element's sites in the structure's order.", "Spin–orbit coupling is left out, which can move the gradients at and beside W. In our tests it moved some heavy elements' by next to nothing, and Bi's in Bi₂Se₃ by over half.", "We haven't compared a gradient at W1 and W2 with measurement, so the known error doesn't cover it.", "The remaining notes are on the crystal's structure and ground state.", "In a wide-gap oxide of Ti, V, Nb, Ta, Mo or W, the gap in r²SCAN is typically 0 to 15% below the measured edge of absorption, by our tests."], "caution": "Some of these results are doubtful; see the notes after them.", "values": {"sites": {"Sc": {"Vzz_1e21_V_per_m2": -1.92, "asymmetry": 0.25, "Vzz_axis": "at 42° to its shortest bond (to O)", "isotope": "45Sc", "quadrupole_coupling_size_MHz": 10.2, "highest_NQR_line_MHz": 2.17}, "W1": {"Vzz_1e21_V_per_m2": -10.4, "asymmetry": 0.11}, "W2": {"Vzz_1e21_V_per_m2": 26.1, "asymmetry": 0.75}, "O1": {"Vzz_1e21_V_per_m2": -3.12, "asymmetry": 0.49, "isotope": "17O", "quadrupole_coupling_size_MHz": 1.93, "highest_NQR_line_MHz": 0.555}, "O2": {"Vzz_1e21_V_per_m2": -2.42, "asymmetry": 0.65, "isotope": "17O", "quadrupole_coupling_size_MHz": 1.5, "highest_NQR_line_MHz": 0.42}, "O3": {"Vzz_1e21_V_per_m2": -2.29, "asymmetry": 0.6, "isotope": "17O", "quadrupole_coupling_size_MHz": 1.42, "highest_NQR_line_MHz": 0.4}, "O4": {"Vzz_1e21_V_per_m2": -3.93, "asymmetry": 0.49, "isotope": "17O", "quadrupole_coupling_size_MHz": 2.43, "highest_NQR_line_MHz": 0.699}, "O5": {"Vzz_1e21_V_per_m2": -2.71, "asymmetry": 0.41, "isotope": "17O", "quadrupole_coupling_size_MHz": 1.68, "highest_NQR_line_MHz": 0.488}, "O6": {"Vzz_1e21_V_per_m2": -1.16, "asymmetry": 0.89, "isotope": "17O", "quadrupole_coupling_size_MHz": 0.717, "highest_NQR_line_MHz": 0.193}}}, "structure": {"cell": {"a": 6.9, "b": 5.765, "c": 10.786, "beta": 107.21}, "sites": [["Sc", "4g", 0.1872, 0.1674, 0.0964], ["W", "2e", 0, 0.6846, 0.25], ["W", "4g", 0.3337, 0.3231, 0.4283], ["O", "4g", 0.142, 0.3857, 0.9294], ["O", "4g", 0.1406, 0.1298, 0.457], ["O", "4g", 0.1702, 0.1194, 0.7125], ["O", "4g", 0.1917, 0.3928, 0.2445], ["O", "4g", 0.4677, 0.405, 0.593], ["O", "4g", 0.489, 0.1331, 0.11]], "relaxed_in": "r²SCAN", "starting_structure": "a calculated one from the Materials Project"}, "ground_state": {"method": "r²SCAN", "program": "dft", "energy_above_hull_meV_per_atom": 23, "magnetic_order": "none"}, "notes_on_the_results": {"notes": ["Where the asymmetry is near 1, Vzz's sign and axis say little.", "The remaining notes are on the crystal's structure and ground state.", "The crystal lies 23 meV per atom above another structure of this formula, a measured one (COD 4001188) in space group Pbcn."]}, "run_times": {"this_property": ["r²SCAN single point with electric field gradients (34 atoms, 100 k-points): 16 s on 16 vCPUs (AMD EPYC)."]}}